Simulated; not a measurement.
{"series": "Films of Ta(110) between two crystals of Ir(111)", "what_changes": "the film's thickness", "about": "These values are gathered from the members' own records, and the series may have further members that aren't given here. A pair of members is compared in the methods that have both. The methods disagree on it if two put it in opposite orders, each by more than any stated margin, and it's otherwise too close to tell if one is within that margin. Signs are counted likewise. A percentage is null where the mean size is within the margin. Agreement between methods doesn't show that they're right.", "quantities": [{"quantity": "the specific resistance at 300 K, in fΩ m²", "methods_and_checks": ["Landauer transmission at zero bias between perfect leads, by plane-wave DFT, with every method on one structure. The value is 1/G − (1/G₁ + 1/G₂)/2, where G₁ and G₂ are the ballistic conductances of the two leads alone. This method missed its lab check. On sharp joins of 27 pairs of elemental metals, the main method differed from the resistances measured in cold, mostly sputtered multilayers by a factor of 1.8 on average, with 16 too high, and several off by over threefold. A magnet counted by a quarter of the sum of its two spins' resistances. Without the 4 pairs that mix most in those samples the mean factor was 1.6. Where two pairs' measurements differ by over 75%, it ordered them rightly 83% of the time. Through a layer of h-BN it was many orders of magnitude under the one measurement, whose transferred sheet may not have been in clean contact. We found no usable measurement for a conducting liner, a residue or a compound's join."], "members": [{"member": "1 atomic plane of Ta(110)", "note": "6:5:6 cells of Ir:Ta:Ir, with their closest rows 19° apart and strains of up to 0.9%.", "r²SCAN": 0.995, "PBEsol": 0.947, "LAK": 1.05, "PBEsol+SOC": 1.02}, {"member": "2 atomic planes of Ta(110)", "note": "6:5:6 cells of Ir:Ta:Ir, with their closest rows 19° apart and strains of up to 0.9%.", "r²SCAN": 1.39, "PBEsol": 1.29, "LAK": 1.5, "PBEsol+SOC": 1.41}, {"member": "4 atomic planes of Ta(110)", "note": "6:5:6 cells of Ir:Ta:Ir, with their closest rows 19° apart and strains of up to 0.9%.", "r²SCAN": 1.51, "PBEsol": 1.41, "LAK": 1.58, "PBEsol+SOC": 1.54}, {"member": "7 atomic planes of Ta(110)", "note": "6:5:6 cells of Ir:Ta:Ir, with their closest rows 19° apart and strains of up to 0.9%.", "r²SCAN": 1.49, "PBEsol": 1.39, "LAK": 1.57, "PBEsol+SOC": 1.51}], "agreement": {"margin": 0.02, "all methods": {"on_each_member's_sign": {"agree": 4, "disagree": 0}, "on_each_pair's_order": {"agree": 5, "disagree": 0, "too_close_to_tell": 1}}, "PBEsol against r²SCAN": {"on_each_member's_sign": {"agree": 4, "disagree": 0}, "on_each_pair's_order": {"agree": 5, "disagree": 0, "too_close_to_tell": 1}, "mean_difference": -0.087, "mean_absolute_difference_as_percent_of_the_mean_size": 6.5, "mean_absolute_difference_in_changes_between_members_as_percent_of_their_mean_size": 9.5}, "LAK against r²SCAN": {"on_each_member's_sign": {"agree": 4, "disagree": 0}, "on_each_pair's_order": {"agree": 5, "disagree": 0, "too_close_to_tell": 1}, "mean_difference": 0.0788, "mean_absolute_difference_as_percent_of_the_mean_size": 5.8, "mean_absolute_difference_in_changes_between_members_as_percent_of_their_mean_size": 10.6}, "PBEsol+SOC against r²SCAN": {"on_each_member's_sign": {"agree": 4, "disagree": 0}, "on_each_pair's_order": {"agree": 5, "disagree": 0, "too_close_to_tell": 1}, "mean_difference": 0.0238, "mean_absolute_difference_as_percent_of_the_mean_size": 1.8, "mean_absolute_difference_in_changes_between_members_as_percent_of_their_mean_size": 2.1}}}, {"quantity": "the work of adhesion (the least, where several interfaces were parted), in J/m²", "methods_and_checks": ["Plane-wave DFT, at 0 K, with the other methods as single points. Works of adhesion missed our lab check, on 12 similar pairs, nearly all with Cu. Clean cells at 0 K differed from the measurements, most of which were made hot, by 99% of their size on average (10 too high)."], "members": [{"member": "1 atomic plane of Ta(110)", "note": "6:5:6 cells of Ir:Ta:Ir, with their closest rows 19° apart and strains of up to 0.9%.", "r²SCAN": 5.97, "PBEsol": 6.13, "RPBE": 5.14}, {"member": "2 atomic planes of Ta(110)", "note": "6:5:6 cells of Ir:Ta:Ir, with their closest rows 19° apart and strains of up to 0.9%.", "r²SCAN": 5.83, "PBEsol": 5.85, "RPBE": 4.97}, {"member": "4 atomic planes of Ta(110)", "note": "6:5:6 cells of Ir:Ta:Ir, with their closest rows 19° apart and strains of up to 0.9%.", "r²SCAN": 5.73, "PBEsol": 5.79, "RPBE": 4.88}, {"member": "7 atomic planes of Ta(110)", "note": "6:5:6 cells of Ir:Ta:Ir, with their closest rows 19° apart and strains of up to 0.9%.", "r²SCAN": 5.7, "PBEsol": 5.75, "RPBE": 4.86}], "agreement": {"margin": 0.05, "all methods": {"on_each_member's_sign": {"agree": 4, "disagree": 0}, "on_each_pair's_order": {"agree": 5, "disagree": 0, "too_close_to_tell": 1}}, "PBEsol against r²SCAN": {"on_each_member's_sign": {"agree": 4, "disagree": 0}, "on_each_pair's_order": {"agree": 5, "disagree": 0, "too_close_to_tell": 1}, "mean_difference": 0.0725, "mean_absolute_difference_as_percent_of_the_mean_size": 1.2, "mean_absolute_difference_in_changes_between_members_as_percent_of_their_mean_size": 47.3}, "RPBE against r²SCAN": {"on_each_member's_sign": {"agree": 4, "disagree": 0}, "on_each_pair's_order": {"agree": 5, "disagree": 0, "too_close_to_tell": 1}, "mean_difference": -0.845, "mean_absolute_difference_as_percent_of_the_mean_size": 14.6, "mean_absolute_difference_in_changes_between_members_as_percent_of_their_mean_size": 11.0}}}]}